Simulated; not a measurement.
{"formula": "In2SiS3", "space_group": "P-1", "property": "orbital make-up of the electronic states", "method": {"name": "r²SCAN+rVV10, with Löwdin's projections of the states", "program": "our DFT code", "known_error": "In our tests on 61 crystals, our DFT code and VASP agreed within 0.05 eV on a centre and 1 point on a share nine times in ten, but another choice of orbitals often changes a share by 10 to 60% of itself, and typically moves a centre by 0.1 eV, or by 0.3 for an early metal's d and 0.7 for a metal's p."}, "notes": ["Our DFT code projects the states on free atoms' orbitals, made orthogonal by Löwdin's method, and our own script averages over energy, so counts and shares are approximate.", "A shell's centre is the mean energy of the middle 80% of its filled states, over all its element's atoms, and its marks are the means around their 10% and 90% points. Its count includes its share of the bonds, so a formally empty shell has one too.", "Energies are from the valence-band top, and states are counted down to −17 eV. A shell may have gaps between its marks, so its centre is a mean and needn't be a level. Weight in a distant band can pull a mark far out, and the centre too.", "The shares of the highest filled and the lowest empty state are means over any states that are degenerate with them. Those within 0.3 eV can differ, since a flatter band nearby can outweigh that state.", "The rest of the states lies in shells that aren't named, such as most elements' outer s, or in no orbital, as between the atoms.", "These states are calculated without spin–orbit coupling, which would split In 5p.", "The remaining notes are on the crystal's structure and ground state.", "The gap in r²SCAN+rVV10 is typically 20 to 30% too narrow, by our tests."], "caution": "The crystal's structure or ground state is in some doubt; see the notes after the results.", "values": {"filled_shells": {"In 5s": {"electrons_per_atom": 1.8, "centre_eV": -3.14, "lower_mark_eV": -6.0, "upper_mark_eV": -0.5}, "In 5p": {"electrons_per_atom": 1.1, "centre_eV": null, "lower_mark_eV": null, "upper_mark_eV": -1.1}, "Si 3p": {"electrons_per_atom": 2.2, "centre_eV": null, "lower_mark_eV": null, "upper_mark_eV": -3.4}, "S 3p": {"electrons_per_atom": 4.6, "centre_eV": -3.45, "lower_mark_eV": -6.5, "upper_mark_eV": -1.4}}, "shares_within_0.3_eV_of_the_valence_band_top_percent": {"In 5s": 49, "S 3p": 38, "In 5p": 9, "Si 3p": 1, "the rest": 4}, "shares_within_0.3_eV_of_the_conduction_band_bottom_percent": {"In 5p": 59, "S 3p": 11, "Si 3p": 7, "In 5s": 3, "the rest": 21}, "shares_of_the_highest_filled_state_percent": {"In 5s": 49, "S 3p": 38, "In 5p": 8, "Si 3p": 1, "the rest": 4}, "shares_of_the_lowest_empty_state_percent": {"In 5p": 69, "Si 3p": 9, "S 3p": 3, "In 5s": 1, "the rest": 18}}, "structure": {"cell": {"a": 6.272, "b": 6.607, "c": 8.201, "alpha": 113.68, "beta": 93.75, "gamma": 101.52}, "sites": [["In", "2i", -0.0137, 0.1159, 0.3459], ["In", "2i", 0.2857, 0.738, 0.097], ["Si", "2i", 0.4506, 0.5716, 0.6821], ["S", "2i", 0.1219, 0.517, 0.724], ["S", "2i", 0.3246, 0.2708, 0.0784], ["S", "2i", 0.4984, 0.7499, 0.5097]], "relaxed_in": "r²SCAN+rVV10", "starting_structure": "a calculated one from the Alexandria database"}, "ground_state": {"method": "r²SCAN+rVV10", "program": "our DFT code", "energy_above_hull_meV_per_atom": 90, "magnetic_order": "none"}, "notes_on_the_results": {"notes": ["Part of In 5p lies far down, among the s bands, which pull its lower mark down to −13.3 eV, and can pull its centre too, which comes out at −4.22 eV, so neither is given as a value.", "Part of Si 3p lies far down, among the s bands, which pull its lower mark down to −14.0 eV, and can pull its centre too, which comes out at −7.75 eV, so neither is given as a value.", "The remaining notes are on the crystal's structure and ground state.", "Another structure of this formula, one built by analogy with a form of Tl₂SiS₃, in space group P-1 too but with its atoms arranged differently, lies 6 meV per atom below the crystal."]}, "run_times": {"this_property": ["Our DFT code, r²SCAN+rVV10 single point with density of states (12 atoms, 80 k-points, 720-point k-mesh for the density of states): 60 s on 16 vCPUs (AMD EPYC)."]}}